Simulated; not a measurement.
{"formula": "Ni3Sn", "space_group": "Pm-3m", "property": "electron–phonon coupling and superconductivity", "method": {"name": "Harmonic phonons and their coupling to the electrons by linear response in r²SCAN, without spin–orbit coupling, and then the isotropic Eliashberg equations, with an assumed μ* of 0.13, the conventional value (arXiv:cond-mat/9604124), which we take at the phonons' root mean square energy", "program": "dft", "known_error": "In our tests on 39 superconductors it gave 0.3 to 5.5 times the measured transition temperature, and typically 1.3 times, on 20 its λ was typically 1.5 times the value inferred from experiment, and a few metals that hardly superconduct, or don't, got transitions of up to 12 K."}, "notes": ["The mesh of phonons stands for a supercell 13 Å wide. The electrons' smearing of 0.4 eV, with which the phonons were calculated, can hide a weak charge-density wave. For the sums over the Fermi surface, the phonons and their coupling were interpolated onto a much denser mesh.", "A transition temperature of zero means that none was found down to 0.1 K."], "structure": {"cell": {"a": 3.688}, "sites": [["Ni", "3c", 0, 0.5, 0.5], ["Sn", "1a", 0, 0, 0]], "relaxed_in": "r²SCAN", "starting_structure": "a measured one from the Crystallography Open Database"}, "values": {"electron_phonon_coupling_lambda": 0.11, "lambda_by_the_element_that_moves": {"Ni": 0.08, "Sn": 0.03}, "three_lowest_branches_share_of_lambda_percent": 52, "most_strongly_coupled_share_of_the_zone_that_gives_half_of_lambda_percent": 19, "superconducting_temperature_K": 0.0, "superconducting_temperature_at_other_mu_star_K": {"0.10": 0, "0.16": 0}, "superconducting_temperature_anisotropic_K": 0.0, "sommerfeld_coefficient_with_phonon_enhancement_mJ_per_K2_per_mol_of_formula_units": 7.3, "states_of_both_spins_at_fermi_level_per_eV_per_atom": 0.7, "plasma_energy_eV": 1.7, "root_mean_square_fermi_speed_1e6_m_per_s": 0.14, "coupling_weighted_logarithmic_mean_phonon_energy_meV": 14, "coupling_weighted_root_mean_square_phonon_energy_meV": 18, "lambda_times_mean_square_phonon_energy_meV2": 32, "phonon_energy_below_which_half_of_lambda_lies_meV": 17, "highest_phonon_energy_meV": 34}, "measured": ["Measured on Ni3Sn (P63/mmc): Sommerfeld coefficient 2.25 mJ/(K² mol of atoms) (from the heat capacity, on a polycrystal)."], "ground_state": {"method": "r²SCAN", "program": "dft", "energy_above_hull_meV_per_atom": 6, "magnetic_order": "none"}, "notes_on_the_results": {"notes": ["With an eighth of the points on the mesh for the Fermi surface, λ comes out within 1%. The full mesh's density of states is within 3% of the converged one. The phonons' own mesh wasn't refined."]}, "run_times": {"this_property": ["r²SCAN single point (4 atoms, 256 k-points): 4 s on 4 vCPUs (AMD EPYC).", "r²SCAN relaxation, 2 runs (4 atoms): 7 s (686 k-points, 4 steps) and 11 s (4,394 k-points, 2 steps) on 4 vCPUs (AMD EPYC).", "r²SCAN DFPT electron–phonon coupling with its ground state, Boltzmann resistivity and Eliashberg equations (4 atoms, 864 k-points, 32-point q-mesh, 16,384-point fine k- and q-mesh): 8.4 min on 16 vCPUs (AMD EPYC).", "Together these used 2.3 vCPU-hours."]}}